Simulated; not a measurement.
{"formula": "Tl3Cu3Ta2S8", "space_group": "C2", "property": "point defect", "of": {"defect": "Cu vacancy", "site": ["Cu", "4c", 0.1263, 0.2452, 0.6808]}, "method": {"name": "HSE06 supercell at one k-point, with the atoms held where r²SCAN+rVV10 left them after a search in PBEsol, and corrected for its size", "program": "VASP 6.6.1, with our DFT code for the band gap and the permittivities, and pydefect 0.10.1 for the correction"}, "notes": ["A shallow level's depth isn't the hybrid's own, since the model takes its mass and permittivity from the study in r²SCAN. In such a compound of Tl, HSE06's gap may be too wide as well as too narrow, and the levels' depths err with it.", "The remaining notes are on the crystal's structure and ground state.", "r²SCAN+rVV10 puts Cu's and Ag's filled d levels too high, so such a compound's gap is typically 0.6 to 1.1 eV too narrow, and can close.", "With spin–orbit coupling a gap in r²SCAN+rVV10 is usually too narrow, so it needn't be nearer the real one than the gap without."], "caution": "Some of these results are doubtful; see the notes after them.", "values": {"host_band_gap_eV": 2.62, "stable_charges": [0, -1], "transition_levels": [{"charges": "0/-1", "above_valence_band_eV": 0.07, "below_conduction_band_eV": 2.55, "kind": "shallow acceptor"}]}, "structure": {"cell": {"a": 19.234, "b": 5.514, "c": 7.237, "beta": 96.31}, "sites": [["Tl", "2a", 0, 0, 0], ["Tl", "4c", 0.1785, 0.5091, 0.2071], ["Cu", "2b", 0, 0.747, 0.5], ["Cu", "4c", 0.1263, 0.2452, 0.6808], ["Ta", "4c", 0.1317, 0.7449, 0.6911], ["S", "4c", 0.0383, 0.5094, 0.7564], ["S", "4c", 0.0945, 0.9798, 0.436], ["S", "4c", 0.1663, 1.0016, 0.9319], ["S", "4c", 0.2191, 0.4918, 0.6293]], "relaxed_in": "r²SCAN+rVV10", "starting_structure": "a calculated one from the Materials Project"}, "ground_state": {"method": "r²SCAN+rVV10", "program": "our DFT code", "energy_above_hull_meV_per_atom": 0, "magnetic_order": "none"}, "notes_on_the_results": {"notes": ["Charges from +1 to −1 were calculated, in a supercell of 64 atoms whose images lie 11.7 Å apart. There, at one mean-value k-point, away from Γ, VASP relaxed six defect structures with PBEsol, and then, with r²SCAN+rVV10, the best at each charge that the defect held. A relaxation stops, often at its first step in the second functional, once it is predicted to gain under 4 meV more in the first or 8 meV in the second, and that gain is counted. One that runs out of steps may have up to 50 meV left. The size correction (after Kumagai and Oba) uses a static permittivity of 13.4 to 18.8 by axis. Of two sites it is on the one that is lowest at a charge of −1, by 0.12 eV in PBEsol. Its other charges were started only there, and on another site its levels may differ.", "VASP then ran HSE06 on two of the defect's structures and on the perfect cell, with the atoms held. Those are the states that were stable in r²SCAN or might become so, and the hybrid hasn't tested any other charge. The valence-band top is the perfect cell's highest level, moved by r²SCAN's step from its k-point to the true top, and the gap of 2.6 eV is HSE06's by our DFT code. These values leave out spin–orbit coupling, which narrows the ground state's gap by 0.22 eV.", "As the Fermi level rises through the gap, the defect's charge goes from 0 to −1. (0/−1) is shallow: no deeper state of its hole was found, and a hydrogen-like model with a calculated band mass of 1.3 free-electron masses binds it by roughly 0.067 eV. No positive state was found to be stable in the gap.", "Counting from the valence-band top, the study from r²SCAN+rVV10's energies, in the same gap, has (0/−1) shallow, about 0.067 eV from the valence-band top by a hydrogen-like model.", "At a charge of −1, its 4 nearest S (at first 2.31 to 2.34 Å away) move by up to 0.2 Å outwards, and its 2 nearest Ta (at first 2.76 Å away) move about 0.05 Å inwards.", "In HSE06 some of the charge is in a band at a charge of 0, so that state is left out.", "These further numbers aren't settled. A state at a charge of 0 isn't counted, since some of the charge is in a band. If it is counted, then by HSE06's own states, at 0 and −1, (0/−1) lies 0.15 eV above the valence-band top. The energy of so spread a hole depends on the cell. At its one k-point, the perfect crystal's highest filled level lies 0.06 eV below the valence-band top, and the hole gains up to 0.09 eV by exchange with itself."], "on_the_method": {"known_error": "This sort of defect wasn't checked systematically, but donors' levels deeper than 0.1 eV were 0.3 eV from measured ones on average, and anion vacancies' 0.5 eV."}}, "run_times": {"this_property": ["Our DFT code, r²SCAN single point (16 atoms, 30 k-points): 19 s on 4 vCPUs (AMD EPYC).", "Our DFT code, r²SCAN single point (16 atoms, 135 k-points): 12 s on 16 vCPUs (AMD EPYC).", "Our DFT code, r²SCAN single point with band energies, 2 runs (16 atoms, 30 k-points): 11 s (bands at 27 k-points) and 27 s (bands at 79 k-points) on 16 vCPUs (AMD EPYC).", "Our DFT code, HSE06 single point with band energies (16 atoms, 30 k-points, bands at 2 k-points): 3.1 min on 16 vCPUs (Intel Xeon).", "Our DFT code, r²SCAN single point with band energies (16 atoms, 48 k-points, bands at 4 k-points): 36 s on 4 vCPUs (Intel Xeon).", "Our DFT code, r²SCAN DFPT Γ-point phonons, permittivity and Born charges with their ground state (16 atoms, 48 k-points, further k-points of its own for the field's response): 2.4 min on 16 vCPUs (Intel Xeon).", "Our DFT code, r²SCAN DFPT Γ-point phonons with their ground state (16 atoms, 162 k-points): 4.1 min on 16 vCPUs (Intel Xeon).", "pydefect, finite-size charge corrections, 9 runs: 2 to 4 s each on 4 vCPUs (AMD EPYC), summing to 26 s.", "Its runs, timed or not, include those on the perfect crystal, and the semilocal search for the defect's structures."]}}